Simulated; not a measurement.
{"formula": "CaLaMgNbO6", "space_group": "Cm", "property": "surface energy and band edges", "of": {"face": "(1 1 -1)", "terminations": ["CaLaO2, with O at 1.60 Å beneath it as cut", "O, with MgNbO2 at 0.40 Å beneath it as cut"]}, "method": {"name": "r²SCAN on a slab", "program": "dft"}, "notes": ["The cut breaks 9.6 La–O (2.49 to 2.86 Å), 6.4 Ca–O (2.35 to 2.86 Å), 3.2 Mg–O (2.05 Å) and 3.2 Nb–O (1.98 Å) bonds per nm², for the two new faces together.", "The slab's two sides differ, so its energy and stress are their means, and any pair of numbers is in the order of the terminations.", "The slab is bare and stoichiometric. A learned potential (PET-OMat) chose its cut.", "The remaining notes are on the crystal's structure and ground state.", "In a wide-gap oxide of Ti, V, Nb, Ta, Mo or W, the gap in r²SCAN is typically 0 to 15% below the measured edge of absorption, by our tests."], "caution": "Some of these results are doubtful; see the notes after them.", "values": {"mean_surface_energy_J_per_m2": null, "ionisation_energy_eV": null, "electron_affinity_eV": null}, "structure": {"cell": {"a": 9.667, "b": 5.579, "c": 5.591, "beta": 125.25}, "sites": [["Ca", "2a", 0, 0, 0], ["La", "2a", 0.4983, 0, 0.4675], ["Mg", "2a", 0.7498, 0, 0.2305], ["Nb", "2a", 0.248, 0, 0.7293], ["O", "2a", 0.0082, 0, 0.5885], ["O", "2a", 0.4931, 0, 0.8812], ["O", "4b", 0.1979, 0.2443, 0.4315], ["O", "4b", 0.3032, 0.2488, 0.0255]], "relaxed_in": "r²SCAN", "starting_structure": "a calculated one from the Alexandria database", "slab": {"atoms": 50, "thickness_A": 19.7, "surface_cell": {"a": 5.58, "b": 5.59, "gamma": 90.0}}}, "ground_state": {"method": "r²SCAN", "program": "dft", "energy_above_hull_meV_per_atom": 6, "magnetic_order": "none"}, "notes_on_the_results": {"notes": ["Those differ slightly, which adds to the error of any difference between the runs, and can by itself fail a check.", "As cut, the slab has an electric field inside, from a polar cut or from charge that passes between its sides, and it wasn't relaxed. Another termination of this face needn't have one. Such a field tilts a slab's levels, and makes its energy depend on its thickness. So its figures are unreliable, and none is given as a value."], "on_the_method": {"known_error": "None applies, since it gives no value."}}, "run_times": {"this_property": ["The learned potential PET-OMat, first guess at the structure, which DFT may not use (10 atoms): 13 s on 4 vCPUs (Intel Xeon).", "The learned potential PET-OMat, screening and relaxations of candidate slabs, 6 runs (at most 128 atoms): from 80 s (1 face) to 7.9 min (12 faces) on 16 vCPUs, summing to 17 min.", "r²SCAN single point, 18 runs: from 9 s (20 atoms, 72 k-points) to 6.5 min (100 atoms, 60 k-points, cell with vacuum) on 16 vCPUs, summing to 35 min.", "r²SCAN single point, 3 runs (10 atoms): from 13 s to 15 s (both of those: 108 k-points) on 4 vCPUs, summing to 42 s.", "r²SCAN single point, 2 runs (50 atoms, cell with vacuum): 78 s (16 k-points) and 7.5 min (100 k-points) on 16 vCPUs (AMD EPYC).", "r²SCAN single point with band energies, 2 runs (10 atoms, bands at 1 k-point): 6 s (48 k-points) and 9 s (60 k-points) on 4 vCPUs.", "HSE06 single point with band energies (10 atoms, 48 k-points, bands at 5 k-points): 20 s on 16 vCPUs (AMD EPYC).", "Together these used 16 vCPU-hours.", "These runs were for 8 cuts of its faces together."]}}